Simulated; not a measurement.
{"material": "amorphous Ti₅₈Nb₂₃Bi₁₄Si₅ oxide", "nominal_atomic_percent": {"Bi": 4.6, "Nb": 7.55, "O": 67.16, "Si": 1.64, "Ti": 19.05}, "how_its_cells_were_made": "The learned potential PET-MAD-S 1.6 cooled 6 melts of about 100 atoms (starting temperature 3100 to 3300 K) at 68 to 72 K/ps, with its pressure corrected to DFT's, to 45% of their starting temperature, and then to 300 K in a few ps. VASP, in r²SCAN+rVV10 without spin, then relaxed each glass's atoms and volume at 0 K. Springs kept the hot anions from pairing. So fast a quench leaves more disorder than a real glass has, and the composition may really crystallise or unmix.", "cell": "Number 5 of 6. One cell's values scatter about the glass's.", "atoms_in_the_cell": {"Bi": 5, "Nb": 7, "O": 65, "Si": 1, "Ti": 19}, "structure": {"method": "A learned potential's quench, last relaxed in r²SCAN+rVV10 by our DFT code.", "cubic_cell_side_angstrom": 10.688, "positions_angstrom": {"Bi": [[3.62, 0.05, 6.46], [1.78, 1.39, 0.03], [2.0, 6.92, 3.43], [10.56, 3.16, 4.77], [4.1, 4.1, 0.53]], "Nb": [[2.24, 3.48, 7.73], [5.91, 9.31, 9.49], [8.49, 7.03, 4.37], [8.51, 1.51, 2.32], [0.51, 6.38, 6.7], [1.23, 5.6, 10.27], [8.1, 4.84, 1.5]], "O": [[4.92, 7.23, 1.37], [3.75, 3.67, 9.08], [7.38, 8.33, 8.22], [0.76, 10.12, 10.26], [6.47, 7.42, 3.65], [4.41, 0.01, 2.96], [1.94, 3.95, 0.37], [7.51, 10.58, 9.69], [1.67, 7.91, 6.79], [1.74, 3.14, 5.96], [3.96, 7.85, 3.77], [8.9, 10.57, 1.24], [10.18, 1.14, 3.32], [0.09, 9.73, 5.02], [6.2, 1.91, 6.75], [5.5, 10.01, 7.76], [4.2, 2.59, 4.43], [10.04, 4.7, 6.56], [3.22, 6.06, 10.51], [8.28, 8.73, 5.61], [3.88, 4.5, 6.57], [4.01, 2.04, 1.49], [8.29, 3.57, 0.04], [10.24, 6.96, 5.07], [8.75, 8.22, 2.84], [5.39, 7.48, 6.58], [3.58, 1.92, 7.42], [6.5, 9.69, 2.02], [2.22, 0.51, 4.5], [8.09, 5.72, 8.57], [8.02, 3.47, 5.4], [7.54, 1.09, 3.89], [2.69, 8.47, 0.93], [10.07, 7.12, 7.95], [7.49, 6.04, 5.77], [9.5, 8.62, 10.54], [2.0, 3.19, 3.46], [1.76, 0.79, 2.04], [10.25, 9.76, 7.87], [9.01, 3.27, 2.46], [10.31, 1.74, 0.24], [6.03, 2.22, 9.24], [7.78, 0.11, 6.84], [10.37, 4.73, 9.8], [8.34, 3.07, 8.07], [6.83, 1.71, 1.42], [9.6, 1.4, 5.86], [7.0, 8.09, 10.59], [0.59, 9.08, 2.35], [1.61, 5.31, 8.1], [3.41, 5.34, 2.81], [6.29, 4.98, 1.97], [8.77, 5.61, 3.19], [2.42, 10.17, 8.1], [8.52, 6.3, 0.5], [5.74, 9.75, 5.1], [0.87, 2.69, 8.67], [1.29, 7.58, 9.6], [9.29, 1.2, 8.84], [4.45, 8.1, 9.58], [6.22, 4.51, 7.43], [4.93, 10.54, 10.58], [0.68, 6.56, 1.13], [5.07, 5.21, 4.55], [1.86, 5.61, 5.12]], "Si": [[3.8, 7.52, 0.25]], "Ti": [[5.35, 0.65, 1.46], [0.77, 10.55, 3.47], [9.59, 10.62, 10.12], [7.4, 1.29, 8.39], [7.7, 1.74, 5.58], [3.28, 4.16, 4.66], [6.63, 8.9, 6.54], [5.21, 6.26, 2.94], [5.42, 5.71, 6.26], [9.61, 3.02, 9.57], [8.21, 4.64, 6.99], [3.05, 1.69, 3.24], [5.16, 3.01, 7.86], [0.82, 8.45, 0.66], [9.55, 10.15, 6.24], [8.44, 7.23, 9.34], [5.3, 9.12, 3.49], [8.06, 8.83, 1.33], [1.18, 8.9, 8.25]]}}, "density": {"method": "The volume that VASP's r²SCAN+rVV10 gave after the learned potential's quench.", "known_error": "It was 4% from the measured density (root mean square) in 45 oxide glasses and dense films.", "g_per_cm3": 4.99}, "thermal_conductivity": {"method": "Calculated by the harmonic theory of Allen and Feldman, in r²SCAN+rVV10 without spin, by our plane-wave PAW DFT code. That relaxed the cell's atoms again at its volume, to 0.003 eV/Å, and found its force constants by perturbation theory, at 500 eV and Γ. They were interpolated to 4×4×4 wavevectors, with the long-ranged forces of the Born charges. A mode's diffusivity sums its couplings to the others by the heat flux, and we gave that sum's delta function a Gaussian's standard deviation of 1.2 meV, which is four spacings of the lower half of the modes. The modes have Bose–Einstein statistics, and the structure is frozen at every temperature. Anharmonicity, the long free paths of sound waves, any electrons' heat and a film's interfaces are left out.", "known_error": "It usually reads low, and it failed its check on films. For about 55 bulk oxide glasses at room temperature, it gave a median 0.8 of the measured value, and 0.65 to 1.1 for eight in ten. About a quarter of those were measured as diffusivities, which we multiplied by our own heat capacities. For 19 oxide and nitride films the median was 0.8 too, but that range was 0.5 to 1.6, and it predicted the changes between one laboratory's films no better than assuming none. In–Zn and In–Ga–Zn oxides read 0.45 to 0.75, and no oxide of Hf or Zr could be checked. Other temperatures are nearly unchecked, and the cold values can be much lower still, as Si₃N₄'s was at 100 K.", "at_300_k_w_per_m_k": 0.925, "along_x_y_and_z_at_300_k_w_per_m_k": [0.906, 0.944, 0.925], "by_temperature_w_per_m_k": {"100 K": 0.408, "150 K": 0.6, "200 K": 0.744, "250 K": 0.849, "300 K": 0.925, "400 K": 1.02, "500 K": 1.08, "600 K": 1.11}}, "dielectric_response": {"method": "Perturbation theory in r²SCAN+rVV10 by our DFT code, on a shifted 2×2×2 mesh, with the ions' part from the harmonic modes at Γ. One soft mode can dominate that part in a cell.", "known_error": "These weren't themselves checked against measurements. In 356 oxide cells both constants were a median 2% above those of a method in VASP, whose static constant erred by about 25% against measured oxides. That one was 1.6 to 1.8 times too high for five of nine films with much La or Zr, and only 0.4 to 0.6 of the four highest measured constants, those of Nb₂O₅, SrTa₂O₆, LaLuO₃ and a bismuth borate.", "electronic_dielectric_constant": 5.36, "static_dielectric_constant": 38.1, "mean_born_charges_e": {"Bi": 4.53, "Nb": 6.7, "O": -2.67, "Si": 4.09, "Ti": 5.25}}, "run_times": ["r²SCAN+rVV10 relaxation, perturbation theory with a field and Allen–Feldman sums in our DFT code (97 atoms): 584 s on 16 vCPUs (AMD EPYC)."]}